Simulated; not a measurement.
{"fragment": "F2", "formula": "F2", "face": "Mo₅Si₃(110)", "about": "Part of a network of reactions for the thermal atomic layer deposition of Mo5Si3 on itself. The slab was cut from the crystal at rev-vdW-DF2's lattice (a = 9.661, c = 4.905 Å), and is 6.8 Å thick, with its lowest 39% of atoms held and Si outermost. In rev-vdW-DF2 it had the lowest surface energy of 18 endings of 3 low-index faces that aren't polar, each in its smallest cell, at chemical potentials midway between those of the film's equilibria with its two neighbouring solids. In rev-vdW-DF2's tests of this slab with Cl, CO and an adatom, a finer k-mesh than the energies' moved an energy of adsorption by up to 0.01 eV (0.7%), a wider cell (where the site was the same) by 0.010 eV (0.5%), and more held layers by 0.11 eV (5.8%), where the percentages are of those energies' mean size.", "method": "Plane-wave PAW DFT. rev-vdW-DF2 made the structures and vibrations, from starts that learned potentials proposed, and r²SCAN+rVV10, optB88-vdW and RPBE are single points on those structures. optB88-vdW is close kin to rev-vdW-DF2, so their agreement shows little, and RPBE has no dispersion, so it binds large fragments too weakly. A star marks what is adsorbed. Each fragment is alone in its cell on a clean face, where a film that grows is crowded and rough. Energies are electronic, with no zero-point energy unless they say so. The slab is Mo30Si24, with its lowest 21 atoms held, in a cell of 1.01 nm² by 22.5 Å, with a dipole correction. Its k-mesh is 2×2 shifted for structures and 3×3 for energies, which are extrapolated from a Gaussian smearing of 0.2 eV. Each energy had a search for lower electronic states. rev-vdW-DF2's also tested for a magnet, and the other methods have spin only where it found one. Free molecules and solids were relaxed in rev-vdW-DF2 too, in cells and meshes of their own, and each method has one cutoff for them and the slab. Atoms count as bonded within 1.22 times the sum of their covalent radii plus 0.1 Å, and hollows of different stacking aren't told apart. Wavenumbers are with the slab held still, so by the reduced mass the stretch of a bond to one of its atoms is too low, by up to about half where that atom is much the lighter.", "search": "The learned potential PET-MAD relaxed 40 starts, which were made by docking it at random sites. Another learned potential relaxed 48 more starts. DFT relaxed 2 of the proposed structures.", "known_errors": ["Against 9 binding energies of H, O and small molecules on Ru, Rh and Ir, derived from measurements, the mean absolute error was 0.33 eV (29% of the mean size) in rev-vdW-DF2, 0.49 (43%) in r²SCAN+rVV10, 0.33 (29%) in optB88-vdW and 0.29 (25%) in RPBE. In rev-vdW-DF2, all of them were too strong. RPBE's error is mostly that of NH₃ and two alkanes, which it binds too weakly or not at all. In rev-vdW-DF2, 7 differences between them of over 0.2 eV (0.61 on average) were 25% off, and 100% had the right sign. So rev-vdW-DF2 missed our pass mark (0.2 eV and 25%, with differences under 50% off and 85% right in sign). Trends between faces are barely tested. No measured case had a halogen, a precursor or a large ligand, or was on Mo or a compound.", "A random 75 early fragments were searched again, about three times as hard and from another seed. In rev-vdW-DF2 that found a state over 0.1 eV lower (3% of a mean formation energy) in 6 of them, by at most 0.8 eV. The larger ones among them had had about 50 to 65 starts on PET-MAD, where later ones have 112."], "first_starts_that_became_something_else_on_PET-MAD": {"2 F*": 40}, "outcome": "No minimum was found in which it stays whole. In rev-vdW-DF2 the lowest of its starts relaxed to 2 F*.", "run_times": ["a search for a fragment's poses with the learned potential PET-MAD (56 atoms): 162 s on 16 vCPUs (Intel Xeon).", "relaxations with a learned potential, and not DFT (56 atoms): 13 s on one shared H100.", "rev-vdW-DF2 relaxation of a slab, 3 runs (54 to 56 atoms): 20 to 172 s each on 16 vCPUs (AMD EPYC).", "rev-vdW-DF2 single point on a slab, with a search for lower electronic states, 2 runs (54 atoms): 14 to 130 s each on 16 vCPUs (AMD EPYC, Intel Xeon).", "r²SCAN+rVV10 single point on a slab, with a search for lower electronic states (54 atoms): 105 s on 16 vCPUs (Intel Xeon).", "optB88-vdW single point on a slab, with a search for lower electronic states (54 atoms): 19 s on 16 vCPUs (AMD EPYC).", "RPBE single point on a slab, with a search for lower electronic states (54 atoms): 16 s on 16 vCPUs (AMD EPYC)."]}